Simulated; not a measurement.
{"formula": "NaSO2", "space_group": "P2/c", "property": "band gap under pressure", "method": {"name": "r²SCAN, from cells of slightly less and more volume with the shape and atoms relaxed, at 0 K", "program": "dft", "known_error": "In our tests of r²SCAN on nine mostly stiff crystals without moments, the gap's dE/d ln V was on average 1.0 eV from the measured one and its dE/dP 7 meV per GPa, though a soft crystal's error per GPa can be many times that."}, "notes": ["The remaining notes are on the crystal's structure and ground state.", "The gap in r²SCAN is typically 20 to 30% too narrow, by our tests."], "caution": "Some of these results are doubtful; see the notes after them.", "structure": {"cell": {"a": 6.414, "b": 6.438, "c": 6.588, "beta": 119.54}, "sites": [["Na", "4g", 0.237, 0.1506, 0.0212], ["S", "4g", 0.3073, 0.3474, 0.5705], ["O", "4g", 0.1801, 0.1895, 0.6428], ["O", "4g", 0.3833, 0.2414, 0.413]], "relaxed_in": "r²SCAN", "starting_structure": "a measured one from the Crystallography Open Database"}, "values": {"gap_slope_with_pressure_meV_per_GPa": 24.8, "gap_slope_with_log_volume_eV": -0.56, "least_direct_gap_slope_with_log_volume_eV": -0.52, "hydrostatic_bulk_modulus_GPa": 22.4}, "ground_state": {"method": "r²SCAN", "program": "dft", "energy_above_hull_meV_per_atom": 185, "band_gap_eV": 2.7, "magnetic_order": "none"}, "notes_on_the_results": {"notes": ["With 2% less and more volume (steps of 0.02 in ln V), and the shape and atoms relaxed, the pressure changes by +0.48 and −0.41 GPa, which is a bulk modulus of 22.4 GPa. Each 1% of volume changes a by 0.12%, b by 0.64% and c by 0.08%, and the angles too.", "The r²SCAN gap changes by +12 meV when squeezed and by −11 meV when stretched, so dE/d ln V is −0.56 eV and dE/dP is 24.8 meV per GPa.", "The least direct gap changes by +8 meV when squeezed and by −13 meV when stretched, so its dE/d ln V is −0.52 eV and its dE/dP is 23.1 meV per GPa. The two sides differ, so that slope is rough.", "In this method a strain lowers the structure's energy, so it is mechanically unstable, and these results are for it with its symmetry kept.", "A slope of under 1 eV in the volume is within the method's error, so even its sign is unsure."]}, "run_times": {"this_property": ["r²SCAN relaxation in a fixed cell, 9 runs (16 atoms, 180 k-points): from 6 s (2 steps) to 29 s (6 steps) on 16 vCPUs, summing to 1.8 min.", "r²SCAN single point with band energies, 3 runs (16 atoms, 36 k-points, bands at 55 k-points): 4 to 5 s each on 16 vCPUs (AMD EPYC), summing to 13 s.", "Together these used 32 vCPU-minutes."]}}